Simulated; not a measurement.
{"step": "Rh(EtCp)(chd)* → Rh(cyclo[C(CHCH3)CHCHCHCH])(chd)* + H*", "abbreviations": {"EtCp": "ethylcyclopentadienyl, C7H9", "chd": "1,3-cyclohexadiene, C6H8"}, "face": "Rh(111)", "about": "Part of a network of reactions for the thermal atomic layer deposition of Rh on itself. The slab was cut from the crystal at rev-vdW-DF2's lattice (a = 3.811 Å), and is 6.6 Å thick, with its lowest 50% of atoms held. In rev-vdW-DF2's tests of this slab with Cl, CO and an adatom, a finer k-mesh than the energies' moved an energy of adsorption by up to 0.01 eV (0.6%), a wider cell (where the site was the same) by 0.04 eV (2.1%), and more held layers by 0.06 eV (3.0%), where the percentages are of those energies' mean size. The clean slab has no moment in rev-vdW-DF2, but r²SCAN+rVV10 has a magnetic state that is 3 meV an atom lower, which isn't used.", "method": "Plane-wave PAW DFT in our DFT code. rev-vdW-DF2 made the structures and vibrations, from starts that learned potentials proposed, and r²SCAN+rVV10, optB88-vdW and RPBE are single points on those structures. optB88-vdW is close kin to rev-vdW-DF2, so their agreement shows little, and RPBE has no dispersion, so it binds large fragments too weakly. A star marks what is adsorbed. Each fragment is alone in its cell on a clean face, where a film that grows is crowded and rough. Energies are electronic, with no zero-point energy unless they say so. The slab is Rh100, with its lowest 50 atoms held, in a cell of 1.57 nm² by 27.5 Å, with a dipole correction. Its k-mesh is 2×2 shifted for structures and 3×3 for energies, which are extrapolated from a Gaussian smearing of 0.2 eV. Each energy had a search for lower electronic states. rev-vdW-DF2's also tested for a magnet, and the other methods have spin only where it found one. Wavenumbers are with the slab held still, so by the reduced mass the stretch of a bond to one of its atoms is too low, by up to about half where that atom is much the lighter. Reactants and products are each at their lowest found, and apart, from runs that aren't among those timed here. For a metal complex that any cycle doses, a whole silane, H2, O2, O3 and N2O, that is only among the forms in which it lands from the gas. Free molecules and solids were relaxed in rev-vdW-DF2 too, in cells and meshes of their own, and each method has one cutoff for them and the slab. Atoms count as bonded within 1.22 times the sum of their covalent radii plus 0.1 Å, and hollows of different stacking aren't told apart.", "search": "The learned potential PET-MAD began 18 scans and 40 guesses with the bonds half made, and refined the lowest, which it also tried at 24 other places. Another learned potential climbed from 32 copies of the lowest tops. DFT tried 1 of the lowest paths, and a lower one may exist. Moves between sites and conformers are taken to be faster than the step. One calculator jumped between all these structures, which is the likely cause of any warning on its trajectory's energy.", "known_errors": ["Against 15 barriers of small molecules on Ru, Rh, Ir and NiAl, derived from measurements (three are those of functionals that match molecular beams, one of them RPBE), the mean absolute error was 0.41 eV (46% of the mean size) in rev-vdW-DF2, 0.50 (55%) in r²SCAN+rVV10, 0.35 (39%) in optB88-vdW and 0.16 (18%) in RPBE. On average rev-vdW-DF2 put the 7 from the gas 0.56 eV (77%) too low, the 5 splittings on the surface 0.29 eV (31%) too low and the 3 recombinations 0.28 eV (22%) too high. In rev-vdW-DF2, 29 differences between them of over 0.2 eV (0.87 on average) were 58% off, and 86% had the right sign. So rev-vdW-DF2 missed our pass mark (0.2 eV and 25%, with differences under 50% off and 85% right in sign). RPBE met it. Trends between faces are barely tested. No measured case had a halogen, a precursor or a large ligand, or was on Mo or a silicide.", "In all 26 whole reactions that were checked against tabulated enthalpies (of metal halides, carbonyls and RuO₄), all four methods put the way from the gaseous precursor to the film too far uphill, by a mean 1.6 to 1.9 eV a molecule (47% to 57% of the mean size). Their spread doesn't show this error, and how it's shared among the steps is unknown.", "A random 162 steps were searched again on PET-MAD alone, about three times as hard and from another seed. In rev-vdW-DF2 its top was over 0.1 eV lower (about 14% of a typical barrier) in 24, and that much higher in 11. Only 10 of the lower ones were converged saddles that lead to the products, and those were at most 0.5 eV lower.", "As a test of the program alone, VASP made r²SCAN+rVV10 single points on the same structures for 1099 steps of smaller fragments without spin. Its barriers differed from our DFT code's by a mean 0.004 eV (0.6% of their mean size), and by at most 0.03."], "outcome": "The top is a saddle that was converged on DFT's forces, with a negative curvature along its mode. DFT relaxations from its two sides gave the structures before and after it. Those could stop at 0.05 eV/Å, so either may be a shelf and no true minimum.", "top_above_the_reactants_eV": {"rev-vdW-DF2": 0.36, "r²SCAN+rVV10": 0.32, "optB88-vdW": 0.45, "RPBE": 0.55, "range": "0.23 eV, 55% of their mean size (0.13 eV without RPBE)"}, "top_above_the_free_molecule_eV": {"rev-vdW-DF2": -1.14, "r²SCAN+rVV10": -1.59, "optB88-vdW": -1.07, "RPBE": 1.1, "range": "2.69 eV, 220% of their mean size (0.52 eV without RPBE)", "signs": "differ, but only by RPBE's"}, "reaction_energy_eV": {"rev-vdW-DF2": -2.14, "r²SCAN+rVV10": -2.43, "optB88-vdW": -2.07, "RPBE": -0.86, "range": "1.57 eV, 84% of their mean size (0.36 eV without RPBE)", "signs": "agree"}, "rates": {"about": "By transition-state theory, at kT/h over the highest in free energy of the top and the two sides, with no tunnelling, diffusion or count of equivalent paths. Where two fragments meet, a constant is per site, and is to be multiplied by both coverages. The adsorbate's atoms vibrate harmonically on a rigid slab, with imaginary modes and those under 50 cm⁻¹ raised to that, which understates the entropy of what is loosely bound.", "°C": [200, 300, 400], "forward": {"rev-vdW-DF2_zero_point_change_to_the_top_eV": -0.14, "rev-vdW-DF2_prefactor_over_the_top_at_300_°C_per_s": "6.4e+12", "log10_rate_constant_per_s": {"rev-vdW-DF2": [10.4, 10.8, 11.2], "r²SCAN+rVV10": [10.8, 11.2, 11.5], "optB88-vdW": [9.4, 10.1, 10.5], "RPBE": [8.3, 9.1, 9.7], "range": [2.5, 2.1, 1.8], "range_without_RPBE": [1.4, 1.1, 1.0]}}, "backward": {"rev-vdW-DF2_zero_point_change_to_the_top_eV": 0.03, "rev-vdW-DF2_prefactor_over_the_top_at_300_°C_per_s": "7.2e+14", "log10_rate_constant_per_s": {"rev-vdW-DF2": [-12.2, -7.4, -4.0], "r²SCAN+rVV10": [-14.9, -9.6, -5.9], "optB88-vdW": [-12.5, -7.6, -4.2], "RPBE": [-0.7, 2.1, 4.1], "range": [14.2, 11.7, 10.0], "range_without_RPBE": [2.7, 2.2, 1.9]}}, "from_the_gas": {"about": "Of an ideal gas that is trapped at every collision, and then either leaves or takes this step, on 15 sites a nm².", "collisions_per_site_and_s_at_10_Pa": [4900.0, 4400.0, 4100.0], "log10_chance_per_collision": {"rev-vdW-DF2": [0.0, 0.0, 0.0], "r²SCAN+rVV10": [0.0, 0.0, 0.0], "optB88-vdW": [0.0, 0.0, 0.0], "RPBE": [-15.3, -13.4, -12.0], "range": [15.3, 13.4, 12.0], "range_without_RPBE": [0.0, 0.0, 0.0]}}}, "in_rev-vdW-DF2": {"apart": {"Rh(EtCp)(chd)*": "C to 1 Rh (×4)", "Rh(cyclo[C(CHCH3)CHCHCHCH])(chd)*": "Rh to 3 Rh; C to 1 Rh (×7)", "H*": "H to 3 Rh"}, "along_the_path": {"before": {"eV_against_the_top_on_the_structures_mesh": -0.38, "parting_C6–H8_Å": 1.13, "bonded": "C to 1 Rh (×4)"}, "top": {"eV_against_the_top_on_the_structures_mesh": 0.0, "parting_C6–H8_Å": 1.43, "bonded": "C to 1 Rh (×5); H to 1 Rh"}, "after": {"eV_against_the_top_on_the_structures_mesh": -0.75, "parting_C6–H8_Å": 2.48, "bonded": "C to 1 Rh (×5); H to 3 Rh"}}, "at_the_top": {"bonds_to_the_slab_Å": {"C6–Rh(s)": [2.33], "H8–Rh(s)": [1.65], "C10–Rh(s)": [2.21], "C12–Rh(s)": [2.31], "C14–Rh(s)": [2.53], "C16–Rh(s)": [2.25]}, "own_bonds_Å": {"C2–C6": 1.52, "Rh1–C9": 2.29, "C6–C9": 1.48, "Rh1–C10": 2.4, "C9–C10": 1.47, "Rh1–C12": 2.35, "C10–C12": 1.47, "Rh1–C14": 2.21, "C12–C14": 1.46, "Rh1–C16": 2.3, "C9–C16": 1.47, "C14–C16": 1.47, "Rh1–C18": 2.11, "Rh1–C20": 2.11, "C18–C20": 1.44, "Rh1–C22": 2.15, "C20–C22": 1.43, "C22–C24": 1.51, "C24–C27": 1.54, "Rh1–C30": 2.17, "C18–C30": 1.43, "C27–C30": 1.51}, "bader_charge_e": 0.16, "bader_charges_e": {"Rh1": 0.45, "C2": 0.03, "C6": -0.05, "C9": -0.1, "C10": -0.14, "C12": -0.13, "C14": -0.15, "C16": -0.16, "C18": -0.09, "C20": -0.08, "C22": -0.06, "C24": 0.06, "C27": 0.06, "C30": -0.07}, "work_function_eV": {"clean": 5.42, "with_it": 3.79}, "d_band_centre_of_the_bonded_atoms_when_clean_eV": -1.77, "largest_move_of_a_slab_atom_Å": 0.15, "wavenumbers_cm-1": "814i 24 31 51 59 66 83 90 121 130 158 165 209 233 244 278 291 319 352 366 408 437 441 469 501 512 542 562 590 608 716 735 747 776 781 809 824 829 842 850 869 892 919 939 948 955 978 996 1001 1004 1016 1033 1052 1107 1109 1130 1141 1166 1186 1221 1238 1251 1276 1288 1303 1322 1323 1352 1371 1391 1406 1415 1421 1423 1447 1449 1834 2897 2909 2911 2927 2959 2975 2977 3005 3039 3042 3069 3080 3092 3094 3098 3108", "structure_Å": "Rh1 0.00 0.00 4.23; C2 0.98 -3.46 3.10; H3 1.93 -3.21 2.59; H4 1.07 -3.17 4.16; H5 0.86 -4.55 3.05; C6 -0.21 -2.76 2.47; H7 -1.14 -2.99 3.00; H8 -0.72 -3.69 1.50; C9 -0.12 -1.29 2.33; C10 -1.26 -0.36 2.21; H11 -2.26 -0.62 2.55; C12 -0.73 1.01 2.24; H13 -1.33 1.88 2.52; C14 0.72 0.93 2.36; H15 1.41 1.76 2.50; C16 1.11 -0.48 2.27; H17 2.11 -0.85 2.52; C18 -0.92 -0.21 6.11; H19 -2.01 -0.30 6.18; C20 -0.28 1.07 6.02; H21 -0.86 2.00 6.01; C22 1.12 1.03 5.74; H23 1.59 1.96 5.44; C24 2.03 0.01 6.40; H25 2.94 -0.09 5.79; H26 2.36 0.41 7.38; C27 1.32 -1.35 6.56; H28 1.92 -2.15 6.10; H29 1.23 -1.62 7.63; C30 -0.06 -1.33 5.94; H31 -0.54 -2.30 5.80; Rh(s) -0.14 -2.96 0.15; Rh(s) -1.53 -0.61 0.04; Rh(s) -0.16 1.72 0.12; Rh(s) 1.26 -0.62 0.03"}}, "notes": ["Rh(EtCp)(chd)* is taken as it lands from the gas, with no full bond from its Rh to the slab. A form with one may be much lower, and may be the one in which it lands on another face.", "Whatever has over nine atoms other than H is in a wider cell than the rest. Each energy is taken against its own cell's clean slab.", "In RPBE the reactant lies above the free molecule at this structure, so that method's rates here mean little."], "doubts": ["Some of these results are doubtful; see the notes after them."], "notes_on_the_results": {"doubts": ["Rh(cyclo[C(CHCH3)CHCHCHCH])(chd)* has a ring that lies on the slab, and holds its Rh by only one carbon, so it's well on the way to splitting."]}, "run_times": ["a search for a fragment's poses with the learned potential PET-MAD (131 atoms): 1,600 s on 16 vCPUs (AMD EPYC).", "a search for a step's saddles with the learned potential PET-MAD (131 atoms): 827 s on 16 vCPUs (AMD EPYC).", "rev-vdW-DF2 search for a saddle and its ends in our DFT code, with the learned potential PET-MAD choosing the steps (131 atoms): 3,338 s on 16 vCPUs (Intel Xeon).", "rev-vdW-DF2 relaxation of a slab in our DFT code (100 atoms): 59 s on 16 vCPUs (AMD EPYC).", "rev-vdW-DF2 single point on a slab in our DFT code, with a search for lower electronic states, 3 runs (100 to 131 atoms): 39 to 949 s each on 16 vCPUs (AMD EPYC).", "r²SCAN+rVV10 single point on a slab in our DFT code, with a search for lower electronic states, 2 runs (100 to 131 atoms): 298 to 381 s each on 16 vCPUs (AMD EPYC).", "optB88-vdW single point on a slab in our DFT code, with a search for lower electronic states, 2 runs (100 to 131 atoms): 86 to 176 s each on 16 vCPUs (AMD EPYC).", "RPBE single point on a slab in our DFT code, with a search for lower electronic states, 2 runs (100 to 131 atoms): 68 to 149 s each on 16 vCPUs (AMD EPYC).", "searches for saddles and their ends with a learned potential, and not DFT (131 atoms): 17 s on one shared H100.", "rev-vdW-DF2 force constants of an adsorbate by finite differences in our DFT code, 6 runs (131 atoms): 1,153 to 1,743 s each on 16 vCPUs (AMD EPYC)."]}